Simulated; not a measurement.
{"formula": "Ni12Al3Si", "space_group": "P4/mmm", "property": "magnetic ground state among collinear orders", "method": {"name": "r²SCAN", "program": "dft", "known_error": "On metals of V to Ni other than oxides and halides in our tests, it told rightly whether a magnet has a net moment or is an antiferromagnet in 82 of 96, made strong magnets' net moments 14% too large on average, and gave moments to 13 of 22 that have no magnetic order. Its competing phases and elements may have used any of our builds. Put on one zero, their energies agreed within 0.13 meV per atom in nine of ten, but about one magnetic run in fifty ended in another state."}, "notes": ["The moments are spins alone, and a site's is that within a sphere whose radius is about 0.4 of its atom's shortest bond.", "A label such as Ni1 counts that element's sites, in the structure's order.", "Moments that are too large can reverse the polarisation's sign, as they do in iron.", "In our tests r²SCAN made most magnetic metals' net moments too large, a few by over half. A weak moment can be several times too large, and even a large one may not be real."], "caution": "Some of these results are doubtful; see the notes after them.", "values": {"magnetic_order": "ferromagnetic", "kind_of_order_is_decided_in_this_method": true, "net_moment_μB_per_formula_unit": 3.04, "magnetisation_T": 0.2, "site_moments_μB": {"Ni1": 0.37, "Ni2": 0.23, "Ni3": 0.32, "Ni4": 0.36, "Ni5": 0.25, "Al1": -0.03, "Al2": -0.03}, "spin_polarisation_at_fermi_level_percent": -65, "list_of_orders": [{"order": "parallel spins", "energy_meV_per_magnetic_atom": 0}, {"order": "no moments", "energy_meV_per_magnetic_atom": 19.2}]}, "structure": {"cell": {"a": 3.511, "c": 14.048}, "sites": [["Ni", "1a", 0, 0, 0], ["Ni", "1b", 0, 0, 0.5], ["Ni", "2g", 0, 0, 0.2532], ["Ni", "4i", 0, 0.5, 0.1261], ["Ni", "4i", 0, 0.5, 0.3797], ["Al", "1c", 0.5, 0.5, 0], ["Al", "2h", 0.5, 0.5, 0.2518], ["Si", "1d", 0.5, 0.5, 0.5]], "relaxed_in": "r²SCAN", "starting_structure": "a calculated one from the Alexandria database"}, "ground_state": {"method": "r²SCAN", "program": "dft", "energy_above_hull_meV_per_atom": 2}, "notes_on_the_results": {"notes": ["By their coarse meshes of k-points, the list's energies can be several meV off.", "The polarisation is averaged over about 0.1 eV, and is negative since it favours the minority spin.", "DFT often gives a metal weak moments that the real one lacks, so this one's may not be real.", "This is the lowest state found from ten collinear starts. The list's distances and energies, per Ni, are from rougher runs with fewer k-points, on the structure relaxed from parallel spins. With the full k-points, and relaxed only where that promised a gain, the best other state lies 18.8 meV per Ni higher."]}}